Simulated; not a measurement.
{"title": "HF turning OH into H₂O, with NH₃ as the proton's relay, on hydroxylated monoclinic HfO₂(-111), with 2.3 terminal OH and 2.3 bridging OH per nm²", "sort": "an anion's removal by an acid", "process": "chemical etching, by neutral molecules or atoms in a vacuum, with no ions, light or solvent", "equation": "*Hf + *OH + HF(g) + NH₃(g) → *Hf–F + H₂O(g) + NH₃(g)", "notation": "A star marks an atom that is bound to the rest of the solid, a dot a dangling bond, and (g) one molecule or atom in the gas.", "surface": "hydroxylated monoclinic HfO₂(-111), with 2.3 terminal OH and 2.3 bridging OH per nm².", "molecules": ["HF, hydrogen fluoride", "NH₃, ammonia"], "series": [{"series": "A molecule parts over two of the surface's atoms (the etchant: HF; the surface: hydroxylated monoclinic HfO₂(-111), with 2.3 terminal OH and 2.3 bridging OH per nm²; the atoms to which its halves are drawn: Hf and OH)", "what_changes": "the proton's relay", "here": "NH₃"}, {"series": "A molecule parts over two of the surface's atoms (the etchant: HF; the proton's relay: NH₃; the atoms to which its halves are drawn: a cation and OH)", "what_changes": "the surface and its site", "here": "hydroxylated monoclinic HfO₂(-111), with 2.3 terminal OH and 2.3 bridging OH per nm²; Hf and OH"}], "method": {"slab": "The slab was cut from the bulk crystal, with 3 trilayers, of which the lowest is held. Water was split on it, at places that were sought with the learned potential PET-MAD and ranked in r²SCAN+rVV10. Its back has the same ending, which is held too. For this record DFT relaxed all but the 45 held atoms of the slab's 126 (Hf₃₆H₁₂O₇₈), in a periodic cell of 11.87 by 12.09 Å at 114° (1.31 nm²) that is 27.5 Å high.", "dft": "Plane-wave PAW DFT, with a cutoff of 570 eV (around which the plane waves fade out), the Γ point alone, Gaussian smearing of 0.01 eV and a dipole correction. Each gas is one molecule in a box, at the same cutoff. Structures were converged on r²SCAN+rVV10's own forces, to 0.03 eV/Å unless a doubt says otherwise, by our optimiser, in which a learned potential only chooses the next point. Each energy is then a single point with a search for lower electronic states, magnetic ones included. The values in HSE06-D3(BJ), rev-vdW-DF2, RPBE and ωB97M-V are such single points on r²SCAN+rVV10's structures, and not those methods' own minima or saddles. RPBE has no dispersion term, so can put a state that dispersion binds, as it does a large adsorbed molecule, far too high.", "search": "Paths were searched with the potential PET-MAD (PET-MAD-S 1.6, learned from r²SCAN without spin), with D3(BJ) added. From 9 choices of reacting atoms it relaxed 179 poses with the bonds half made, tried to climb from 26 of them to saddles, and drove the bonds from 16 other starts, and found 14 paths, repeats included. The choices were of these sorts: over two bonded atoms; over two atoms that aren't bonded. One of the lowest paths was then tried in DFT. A lower path, or another reaction altogether, may exist. Any barrier between the gas and the path's start wasn't searched for in DFT. Beside those counts, a second search from 40 new starts, with another learned potential, offered DFT two further paths. The lowest product was also sought by a second search, from new starts.", "zero_point_terms": "They are harmonic, from the vibrations of 17 atoms at and around the reacting bonds, with all the others held."}, "known_errors": ["This sort of step hasn't been checked against measurements. Where 17 saddles from the same search were set against experiments, mostly for small molecules on silicon and metals, r²SCAN+rVV10's energy from the gas was off by 0.38 eV on average (70% of their mean size), and too low in 16.", "In a random 44 steps with a whole barrier, a harder search from another seed moved that by a mean 0.04 eV (3%), and lowered no highest saddle by over 0.05 eV, but in two it found only a barrier 0.3 or 0.5 eV (5 or 48%) higher. Of eight with a partial or stray path, it lowered one by 1.05 eV (75% of those barriers' mean). Of 11 with no barrier, it gave a saddle in one. ", "Energies are electronic ones, extrapolated to no smearing, with no zero-point, thermal or entropy terms and no spin–orbit coupling. They hold for this slab and coverage, and the slab's size wasn't varied for this case."], "doubts": ["A terminal OH can lean over to bridge two Hf at almost no change of energy, so an adsorbate can move it. On the like face of ZrO₂ every OH is bridging."], "reacting_bonds": {"mechanism_searched": "The molecule's F goes to Hf. Its H goes to OH, which leaves as H₂O. The proton goes by way of NH₃, which takes it and gives up one of its own.", "site_and_mechanism": "over two atoms that aren't bonded", "bonds_to_form": ["Hf106–F127", "N129–H128", "O123–H130"], "bonds_to_break": ["F127–H128", "N129–H130"], "bonds_free_to_break_or_stay": ["O123–Hf99"]}, "outcome": "No barrier was found along this path. DFT followed it downhill to the reacted state. It starts 0.85 eV below the reactants apart, with the gas's nearest atom 2.8 Å from one of the surface's. That took a rough scan of the bonds' lengths out of a shallow minimum, which rose by no more than 0.01 eV. The gas can also stay whole, as the adsorbed complex, and the barrier from that is unknown. The step's largest rise is from the path's end to the products apart.", "values": [{"quantity": "barrier from the path's start to its end", "definition": "No saddle was found, in r²SCAN+rVV10. The other methods didn't test that.", "eV": {"r²SCAN+rVV10": 0.0}}, {"quantity": "largest rise", "definition": "Each method's own largest rise from one state to a later one, between the reactants and the products, among the states that it calculated. In r²SCAN+rVV10 it's from the path's end to the products apart.", "eV": {"r²SCAN+rVV10": 1.98, "HSE06-D3(BJ)": 1.87, "rev-vdW-DF2": 1.76, "RPBE": 0.89, "ωB97M-V": 1.85}, "agreement": "The slab's 4 methods with dispersion span 0.22 eV, or 11% of r²SCAN+rVV10's value.", "zero_point_term_to_add_eV": {"r²SCAN+rVV10": -0.18}}, {"quantity": "adsorption energy", "definition": "The energy of the adsorbed complex less that of the reactants apart. It's negative where the gas binds, before it reacts. Only places near the reacting sites were searched.", "eV": {"HSE06-D3(BJ)": -1.99, "rev-vdW-DF2": -1.86, "RPBE": -1.05, "ωB97M-V": -1.98}, "zero_point_term_to_add_eV": {"r²SCAN+rVV10": 0.21}}, {"quantity": "reaction energy", "definition": "The energy of the products apart less that of the reactants apart. It's negative where the step releases energy. The surface after was relaxed from this path's end, and may not be in its lowest form.", "eV": {"r²SCAN+rVV10": -0.56, "HSE06-D3(BJ)": -0.52, "rev-vdW-DF2": -0.52, "RPBE": -0.7, "ωB97M-V": -0.53}, "agreement": "The slab's 4 methods with dispersion agree on the sign, and span 0.04 eV, or 7% of r²SCAN+rVV10's value. RPBE, without dispersion, has the same sign as r²SCAN+rVV10.", "zero_point_term_to_add_eV": {"r²SCAN+rVV10": 0.0}}, {"quantity": "reaction energy before anything leaves", "definition": "The energy of the path's end less that of the reactants apart.", "eV": {"r²SCAN+rVV10": -2.54, "HSE06-D3(BJ)": -2.39, "rev-vdW-DF2": -2.28, "RPBE": -1.6, "ωB97M-V": -2.38}, "agreement": "The slab's 4 methods with dispersion agree on the sign, and span 0.26 eV, or 10% of r²SCAN+rVV10's value. RPBE, without dispersion, has the same sign as r²SCAN+rVV10.", "zero_point_term_to_add_eV": {"r²SCAN+rVV10": 0.18}}, {"quantity": "desorption energy of what leaves", "definition": "The energy of the products apart less that of the path's end. It includes the surface's relaxation afterwards, and no barrier to it was searched for.", "eV": {"r²SCAN+rVV10": 1.98, "HSE06-D3(BJ)": 1.87, "rev-vdW-DF2": 1.76, "RPBE": 0.89, "ωB97M-V": 1.85}, "agreement": "The slab's 4 methods with dispersion agree on the sign, and span 0.22 eV, or 11% of r²SCAN+rVV10's value. RPBE, without dispersion, has the same sign as r²SCAN+rVV10.", "zero_point_term_to_add_eV": {"r²SCAN+rVV10": -0.18}}], "notes": ["A separate search over sites and conformers found no product of this equation alone that lies more than 0.05 eV below this path's."], "states": {"about": "All of these are r²SCAN+rVV10's, unless a key names another method. An atom's number is its place in the cell, and a bonded neighbour is any atom within about 1.3 times the sum of the covalent radii, which at a saddle can be a mere contact. Energies count from the surface before the step, with any arriving gas far away. Stiff vibrations are the harmonic ones above 1300 cm⁻¹, of the atoms around the reacting bonds alone. A slab's gap and edges are those of the whole thin slab at its k-points, surface states and underside included, so they aren't the material's own. Where a molecule has no bound empty level, its LUMO is a state of its box. The dipole is the whole cell's, and is positive where its positive end is on top.", "in_order": [{"state": "the surface before the step", "is": "a minimum", "lengths_Å": {"O123–Hf99": 2.03}, "stiff_vibrations_per_cm": [3170, 3841], "bonded_neighbours_Å": {"Hf99": "O123 2.03, O94 2.07, O90 2.12, O103 2.15, O110 2.19, O87 2.19, O76 2.33", "Hf106": "O84 1.99, O94 2.05, O117 2.12, O86 2.13, O111 2.15, O112 2.23", "O123": "H126 0.96, Hf99 2.03"}, "bader_charges_e": {"Hf99": 2.72, "Hf106": 2.72, "O123": -1.25}, "gap_eV": {"r²SCAN+rVV10": 4.86, "HSE06-D3(BJ)": 5.98}, "band_edges_from_the_vacuum_eV": {"r²SCAN+rVV10": {"highest_filled": -7.01, "lowest_empty": -2.15}, "HSE06-D3(BJ)": {"highest_filled": -7.74, "lowest_empty": -1.76}}, "dipole_e_Å": 0.01}, {"state": "the first arriving gas", "is": "a molecule of HF", "lengths_Å": {"F127–H128": 0.92}, "stiff_vibrations_per_cm": [4095], "bonded_neighbours_Å": {"F127": "H128 0.92", "H128": "F127 0.92"}, "bader_charges_e": {"F127": -0.72, "H128": 0.72}, "homo_lumo_gap_eV": {"r²SCAN+rVV10": 9.73, "HSE06-D3(BJ)": 10.74}}, {"state": "the second arriving gas", "is": "a molecule of NH₃", "lengths_Å": {"N129–H130": 1.01}, "stiff_vibrations_per_cm": [1670, 1671, 3475, 3592, 3594], "bonded_neighbours_Å": {"N129": "H132 1.01, H130 1.01, H131 1.01", "H130": "N129 1.01"}, "bader_charges_e": {"N129": -1.05, "H130": 0.35}, "homo_lumo_gap_eV": {"r²SCAN+rVV10": 6.23, "HSE06-D3(BJ)": 6.76}}, {"state": "the adsorbed complex", "is": "a minimum off the path, the lowest that was found with the gas whole, which may lie at another site", "lengths_Å": {"N129–H128": 2.67, "F127–H128": 0.98, "N129–H130": 1.02, "N129–Hf107": 2.34, "H128–O116": 1.53}, "stiff_vibrations_per_cm": [1639, 1668, 2921, 3115, 3379, 3507, 3548, 3844], "bonded_neighbours_Å": {"Hf107": "O96 2.05, O83 2.07, O85 2.11, O109 2.18, O116 2.24, O114 2.24, N129 2.34", "O116": "H119 1.00, Hf91 2.16, Hf107 2.24", "F127": "H128 0.98", "H128": "F127 0.98", "N129": "H131 1.02, H132 1.02, H130 1.02, Hf107 2.34", "H130": "N129 1.02"}, "bader_charges_e": {"Hf107": 2.73, "O116": -1.33, "F127": -0.79, "H128": 0.73, "N129": -1.16, "H130": 0.45, "sum over the atoms from the gas": 0.03}, "gap_eV": {"r²SCAN+rVV10": 4.86, "HSE06-D3(BJ)": 5.99}, "dipole_e_Å": 0.12, "other_bonds_since_the_reactants": "Hf107–N129 formed"}, {"state": "the path's start", "is": "no minimum, but the point from which DFT's free relaxation began, as the potential's search placed it", "energy_eV": -0.85, "lengths_Å": {"Hf106–F127": 3.8, "N129–H128": 1.62, "O123–H130": 2.79, "F127–H128": 0.98, "N129–H130": 1.01, "O123–Hf99": 2.04}}, {"state": "the path's end", "is": "a minimum", "energy_eV": -2.54, "lengths_Å": {"Hf106–F127": 1.99, "N129–H128": 1.03, "O123–H130": 1.06, "F127–H128": 1.83, "N129–H130": 1.53, "O123–Hf99": 2.18}, "bonded_neighbours_Å": {"Hf99": "O94 2.05, O90 2.11, O103 2.15, O87 2.15, O110 2.17, O123 2.18, O76 2.23", "O123": "H126 0.96, H130 1.06, Hf99 2.18", "F127": "Hf106 1.99", "H128": "N129 1.03", "N129": "H132 1.01, H131 1.01, H128 1.03", "H130": "O123 1.06"}, "bader_charges_e": {"Hf99": 2.73, "Hf106": 2.78, "O123": -1.26, "F127": -0.77, "H128": 0.47, "N129": -1.12, "H130": 0.64}, "gap_eV": {"r²SCAN+rVV10": 4.77, "HSE06-D3(BJ)": 5.83}, "dipole_e_Å": 0.54}, {"state": "the surface after the step", "is": "a minimum", "lengths_Å": {"Hf106–F127": 1.94}, "stiff_vibrations_per_cm": [3857], "bonded_neighbours_Å": {"Hf106": "F127 1.94, O94 2.13, O84 2.15, O117 2.19, O86 2.19, O111 2.21, O112 2.22", "F127": "Hf106 1.94"}, "bader_charges_e": {"Hf99": 2.69, "Hf106": 2.78, "F127": -0.74}, "gap_eV": {"r²SCAN+rVV10": 4.65, "HSE06-D3(BJ)": 5.78}, "band_edges_from_the_vacuum_eV": {"r²SCAN+rVV10": {"highest_filled": -6.98, "lowest_empty": -2.33}, "HSE06-D3(BJ)": {"highest_filled": -7.72, "lowest_empty": -1.94}}, "dipole_e_Å": -0.12}, {"state": "the first leaving gas", "is": "a molecule of H₂O", "lengths_Å": {"O123–H130": 0.96}, "stiff_vibrations_per_cm": [1642, 3810, 3912], "bonded_neighbours_Å": {"O123": "H130 0.96, H126 0.96", "H130": "O123 0.96"}, "bader_charges_e": {"O123": -1.14, "H130": 0.57}, "homo_lumo_gap_eV": {"r²SCAN+rVV10": 7.22, "HSE06-D3(BJ)": 7.97}}, {"state": "the second leaving gas", "is": "a molecule of NH₃", "lengths_Å": {"N129–H128": 1.01}, "stiff_vibrations_per_cm": [1669, 1669, 3474, 3591, 3592], "bonded_neighbours_Å": {"H128": "N129 1.01", "N129": "H128 1.01, H132 1.01, H131 1.01"}, "bader_charges_e": {"H128": 0.35, "N129": -1.05}, "homo_lumo_gap_eV": {"r²SCAN+rVV10": 6.23, "HSE06-D3(BJ)": 6.76}}]}, "structures": {"about": "Positions in Å of the reacting groups and the atoms that hold them, with the vacuum along +z. The minima and saddles are r²SCAN+rVV10's. The slab is periodic in its plane, so two bonded atoms may be printed a cell apart.", "the path's start": "O76 1.63 5.63 12.51; O84 -0.27 2.56 13.60; O86 -3.05 3.52 13.93; O87 3.20 7.20 13.93; O90 2.43 3.67 14.09; O94 0.01 5.08 14.79; Hf99 1.99 5.61 14.82; O103 0.91 7.46 15.01; Hf106 -1.25 3.47 15.08; O110 4.08 5.24 15.41; O111 -2.20 1.57 15.41; O112 -2.34 5.35 15.57; O117 0.44 2.70 16.11; O123 1.79 5.10 16.79; H126 2.65 4.99 17.18; F127 -0.83 4.51 18.72; H128 -0.21 5.06 19.23; N129 0.81 6.05 20.00; H130 1.44 6.35 19.26; H131 0.36 6.87 20.37; H132 1.37 5.65 20.75", "the path's end": "O76 1.62 5.63 12.54; O84 -0.24 2.58 13.63; O86 -3.05 3.55 13.98; O87 3.21 7.20 13.91; O90 2.43 3.67 14.09; O94 0.02 5.10 14.94; Hf99 1.99 5.63 14.74; O103 0.90 7.47 14.94; Hf106 -1.30 3.50 15.23; O110 4.01 5.23 15.44; O111 -2.20 1.49 15.30; O112 -2.36 5.45 15.54; O117 0.53 2.65 16.09; O123 1.88 5.67 16.92; H126 2.64 5.30 17.37; F127 -1.72 3.41 17.17; H128 -0.93 4.87 17.95; N129 -0.31 5.61 18.29; H130 1.00 5.63 17.50; H131 -0.83 6.49 18.22; H132 -0.16 5.45 19.27"}, "run_times": ["search for the step's paths with the learned potential PET-MAD and D3(BJ) (132 atoms): 3,128 s on 16 vCPUs (Intel Xeon).", "starts for a second search with the learned potential PET-MAD and D3(BJ) (132 atoms): 459 s on 8 vCPUs (AMD EPYC).", "searches for saddles and their ends with a learned potential, and not DFT (132 atoms): 102 s on one shared H100.", "single points on a second search's paths with the learned potential PET-MAD and D3(BJ) (132 atoms): 217 s on 4 vCPUs (AMD EPYC).", "r²SCAN+rVV10 relaxation, with the learned potential PET-MAD choosing the steps, 13 runs (125 to 132 atoms): 70 to 153 s each on 16 vCPUs (AMD EPYC, AMD EPYC 9755, Intel Xeon).", "r²SCAN+rVV10 single point, with a search for lower electronic states, 15 runs (125 to 132 atoms): 143 to 455 s each on 16 vCPUs (AMD EPYC, AMD EPYC 9755, Intel Xeon).", "r²SCAN+rVV10 relaxation of a molecule in the DFT code, with the learned potential PET-MAD choosing the steps, 5 runs (2 to 4 atoms): 11 to 24 s each on 8 vCPUs (AMD EPYC).", "r²SCAN+rVV10 single point of a molecule in the DFT code, with a search for lower electronic states, 5 runs (2 to 4 atoms): 17 to 27 s each on 8 vCPUs (AMD EPYC).", "r²SCAN+rVV10 search for saddles and their ends in the DFT code, with the learned potential PET-MAD choosing the steps (132 atoms): 550 s on 16 vCPUs (AMD EPYC).", "search for the lowest product with the learned potential PET-MAD and D3(BJ), 2 runs (128 to 132 atoms): 263 to 322 s each on 16 vCPUs (Intel Xeon).", "first guesses at the step's saddles with the learned potential PET-MAD and D3(BJ) (128 atoms): 283 s on 16 vCPUs (Intel Xeon).", "relaxations with a learned potential, and not DFT (125 atoms): 23 s on one shared H100.", "checks of the proposed structures with the learned potential PET-MAD and D3(BJ) (128 atoms): 33 s on 8 vCPUs (Intel Xeon).", "relaxations with the learned potential PET-MAD and D3(BJ) (125 atoms): 54 s on 8 vCPUs (AMD EPYC).", "rev-vdW-DF2 single point of a molecule in the DFT code, with a search for lower electronic states, 4 runs (2 to 4 atoms): 9 to 19 s each on 8 vCPUs (AMD EPYC).", "RPBE single point of a molecule in the DFT code, with a search for lower electronic states, 4 runs (2 to 4 atoms): 6 to 14 s each on 8 vCPUs (AMD EPYC).", "HSE06-D3(BJ) single point of a molecule in the DFT code, with a search for lower electronic states, 4 runs (2 to 4 atoms): 10 to 21 s each on 8 vCPUs (AMD EPYC).", "ωB97M-V single point of a molecule in the DFT code, with a search for lower electronic states, 4 runs (2 to 4 atoms): 30 to 52 s each on 8 vCPUs (AMD EPYC).", "rev-vdW-DF2 single point, with a search for lower electronic states (126 atoms): 72 s on 16 vCPUs (AMD EPYC).", "RPBE single point, with a search for lower electronic states (126 atoms): 57 s on 16 vCPUs (AMD EPYC).", "HSE06-D3(BJ) single point, with a search for lower electronic states (126 atoms): 22 s on one H100.", "ωB97M-V single point, with a search for lower electronic states (126 atoms): 56 s on one H200.", "rev-vdW-DF2 single points on 3 structures in the DFT code, with a search for lower electronic states (132 atoms): 233 s on 16 vCPUs (AMD EPYC).", "RPBE single points on 3 structures in the DFT code, with a search for lower electronic states (132 atoms): 233 s on 16 vCPUs (AMD EPYC).", "HSE06-D3(BJ) single points on 3 structures in the DFT code, with a search for lower electronic states (132 atoms): 68 s on one H100.", "ωB97M-V single points on 3 structures in the DFT code, with a search for lower electronic states (132 atoms): 167 s on one H100.", "r²SCAN+rVV10 force constants by finite differences in the DFT code, 4 runs (125 to 132 atoms): 867 to 1,454 s each on 16 vCPUs (AMD EPYC).", "r²SCAN+rVV10 force constants by finite differences in the DFT code, 4 runs (2 to 4 atoms): 25 to 72 s each on 8 vCPUs (AMD EPYC)."]}